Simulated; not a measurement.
{"formula": "Cu2SnSeS2", "space_group": "Cmc2_1", "property": "surface energy and work function", "of": {"face": "(0 0 1)", "terminations": ["2 S, with Se at 0.12 Å beneath it as cut", "2 Cu, with Sn at 0.22 Å beneath it as cut"]}, "method": {"name": "r²SCAN on a slab", "program": "dft", "known_error": "In our r²SCAN tests, work functions were 0.2 eV too low on average and up to 0.7 (37 faces of 16 crystals), and five elements' mean surface energies within 21% of measurement; compounds' are untested."}, "notes": ["The surface stress is rough: in our test on one face of a metal, it went from 0.8 to 1.9 N/m with the mesh and the thickness.", "The cut breaks 5.1 Cu–S (2.29 Å) and 2.6 Sn–Se (2.63 Å) bonds per nm², for the two new faces together.", "The slab's two sides differ, so its energy and stress are their means, and any pair of numbers is in the order of the terminations.", "The slab is bare and stoichiometric. A learned potential (PET-OMat) chose its cut and starting positions, from which r²SCAN relaxed it, with its middle held. A reconstruction may have been missed, and no other thickness was tried.", "The values leave out spin–orbit coupling.", "The remaining notes are on the crystal's structure and ground state.", "r²SCAN puts Cu's and Ag's filled d levels too high, so such a compound's gap is typically 0.6 to 1.1 eV too narrow, and can close."], "caution": "Some of these results are doubtful; see the notes after them.", "values": {"mean_surface_energy_J_per_m2": 0.32, "work_function_eV": [6.02, 4.45], "mean_tensile_surface_stress_averaged_over_directions_N_per_m": 0.5, "outer_atoms_move_out_from_slab_middle_A": [{"S": -0.08}, {"Cu": -0.75}]}, "structure": {"cell": {"a": 11.633, "b": 6.73, "c": 6.45}, "sites": [["Cu", "8b", 0.1802, 0.1549, 0], ["Sn", "4a", 0, 0.3101, 0.4665], ["Se", "4a", 0, 0.3096, 0.8744], ["S", "8b", 0.1775, 0.1559, 0.3555]], "relaxed_in": "r²SCAN", "starting_structure": "a calculated one from the Alexandria database", "slab": {"atoms": 24, "thickness_A": 12.9, "surface_cell": {"a": 6.72, "b": 6.72, "gamma": 119.9}}}, "ground_state": {"method": "r²SCAN", "program": "dft", "energy_above_hull_meV_per_atom": 31, "magnetic_order": "none"}, "notes_on_the_results": {"notes": ["The atoms of so soft a crystal can stay where the learned potential left them, with forces under the limit, so the outer atoms' moves are unsure."]}, "run_times": {"this_property": ["The learned potential PET-OMat, first guess at the structure, which DFT may not use (12 atoms): 9 s on 4 vCPUs (AMD EPYC).", "The learned potential PET-OMat, screening and relaxations of candidate slabs, 3 runs (at most 112 atoms): from 62 s (1 face) to 7.6 min (13 faces) on 16 vCPUs (AMD EPYC), summing to 9.9 min.", "r²SCAN relaxation in a fixed cell, 3 runs (24 atoms, 36 k-points, cell with vacuum): from 29 s (6 steps) to 73 s (5 steps) on 16 vCPUs, summing to 2.5 min.", "r²SCAN single point, 6 runs: from 25 s (12 atoms, 891 k-points) to 88 s (12 atoms, 972 k-points) on 16 vCPUs, summing to 5.9 min.", "r²SCAN single point with band energies (24 atoms, 81 k-points, bands at 16 k-points, cell with vacuum): 48 s on 16 vCPUs (Intel Xeon).", "Together these used 5.1 vCPU-hours.", "These runs were for 3 cuts of its faces together."]}}